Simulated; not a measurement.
{"formula": "V2RhPt", "space_group": "P4/mmm", "property": "electric field gradients and quadrupole couplings", "method": {"name": "r²SCAN", "program": "dft", "known_error": "These runs use the DFT code's usual PAW data, as the ground state did."}, "notes": ["The gradients are for atoms at rest. Vzz is the tensor's principal value of largest size. A coupling is the size of eQVzz/h, for the isotope's tabulated quadrupole moment Q (Stone, IAEA, INDC(NDS)-0833, 2021).", "Spin–orbit coupling is left out, which can move the gradients at and beside Pt. In our tests it moved some heavy elements' by next to nothing, and Bi's in Bi₂Se₃ by over half.", "We haven't compared a gradient at Pt with measurement, so the known error doesn't cover it.", "The gradients are those of the magnetic state, whose order, uneven filling of the orbitals or slight distortion can give a site a gradient or an asymmetry that the structure's symmetry forbids. Where it makes a site's atoms differ, the largest is given. An NQR line leaves out the hyperfine field of that order, which would split it.", "The remaining notes are on the crystal's structure and ground state.", "r²SCAN can give a metal moments that are too large, or that the real one lacks, and can choose the wrong order."], "caution": "Some of these results are doubtful; see the notes after them.", "structure": {"cell": {"a": 3.837, "c": 3.756}, "sites": [["V", "2e", 0, 0.5, 0.5], ["Rh", "1a", 0, 0, 0], ["Pt", "1c", 0.5, 0.5, 0]], "relaxed_in": "r²SCAN", "starting_structure": "a calculated one from the Alexandria database"}, "values": {"sites": {"V": {"Vzz_1e21_V_per_m2": 2.6, "asymmetry": 0.13, "isotope": "51V", "quadrupole_coupling_size_MHz": 3.27, "highest_NQR_line_MHz": 0.7}, "Rh": {"Vzz_1e21_V_per_m2": 3.07, "asymmetry": 0.0}, "Pt": {"Vzz_1e21_V_per_m2": 4.31, "asymmetry": 0.0, "Vzz_axis": "along c"}}}, "ground_state": {"method": "r²SCAN", "program": "dft", "energy_above_hull_meV_per_atom": 16, "magnetic_order": "antiferromagnetic"}, "notes_on_the_results": {"notes": ["By Löwdin's projections in the DFT code, Pt's d orbitals hold 8.85 electrons, and dxy + dx²−y² − (dxz + dyz)/2 − dz² is +0.01, with z along the axis of Vzz. These counts move charge from anions to cations, so they compare only between sites with like neighbours, and to about 0.03 electron. A positive imbalance makes Vzz more positive, but uneven p orbitals, which aren't counted, often outweigh it.", "The gradient at Pt is what is left of large parts that cancel.", "At V and Rh, a coarser mesh of k-points may change the gradient by up to a quarter, or by 0.04 × 10²¹ V/m² where it is small."]}, "run_times": {"this_property": ["r²SCAN single point with electric field gradients (4 atoms, 17,640 k-points, spin-polarised): 2.9 min on 16 vCPUs (Intel Xeon).", "r²SCAN single point with electric field gradients on a coarser k-mesh as a check (4 atoms, 6,750 k-points, spin-polarised): 3.6 min on 4 vCPUs (Intel Xeon).", "r²SCAN single point (4 atoms, 3,744 k-points, spin-polarised): 69 s on 16 vCPUs (AMD EPYC).", "Together these used 80 vCPU-minutes."]}}